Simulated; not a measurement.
{"formula": "MnRh2Al8", "space_group": "Immm", "property": "Bader charges", "method": {"name": "r²SCAN, with Bader's analysis of the density", "program": "our DFT code", "known_error": "In our tests on over 100 crystals, our DFT code's and VASP's mean charges of an element differed by 0.01 e in the median, and by about 0.3 e at most, in perchlorates, where our DFT code's match a calculation with all the electrons."}, "notes": ["Sites are numbered by element in the order of the structure's list, and are given only where an element's atoms differ by 0.05 e or more.", "A Bader charge is not an oxidation state: in a salt it's usually smaller, and in an alloy it also counts how the atoms share the space.", "Our own script averages the atoms' charges, and gives any maximum of the density on a bond between two like atoms of a non-metal or metalloid to those atoms.", "Electrons between the atoms, as in an electride, count as an atom's unless the density has a maximum there.", "The remaining notes are on the crystal's structure and ground state.", "r²SCAN can give a metal moments that are too large, or that the real one lacks, and can choose the wrong order."], "values": {"mean_charges_e": {"Mn": -1.02, "Rh": -4.24, "Al": 1.19}, "charges_of_unlike_sites_e": {"Al1": 1.0, "Al2": 1.07, "Al3": 1.34}, "mean_basin_volumes_Å3": {"Mn": 18.0, "Rh": 32.7, "Al": 9.9}}, "structure": {"cell": {"a": 3.956, "b": 7.33, "c": 11.187}, "sites": [["Mn", "2a", 0, 0, 0], ["Rh", "4i", 0, 0, 0.3031], ["Al", "4h", 0, 0.1907, 0.5], ["Al", "4j", 0.5, 0, 0.148], ["Al", "8l", 0, 0.2755, 0.1586]], "relaxed_in": "r²SCAN", "starting_structure": "a calculated one from the Alexandria database"}, "ground_state": {"method": "r²SCAN", "program": "our DFT code", "energy_above_hull_meV_per_atom": 25, "magnetic_order": "antiferromagnetic"}, "run_times": {"this_property": ["Our DFT code, r²SCAN single point with Bader charges (22 atoms, 320 k-points, spin-polarised): 92 s on 16 vCPUs (AMD EPYC)."]}}